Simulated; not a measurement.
{"formula": "Ba3ThSe7", "space_group": "Imm2", "property": "refractive index and optical absorption", "method": {"name": "r²SCAN+rVV10 by independent particles, moved to HSE06's gap, without excitons, local fields, phonons or spin–orbit coupling", "program": "dft", "known_error": "In our tests on 54 crystals with direct gaps over 1.2 eV, it missed the refractive index measured below the gap by 3% on average, while Abbe numbers were about a quarter too high, and absorption near the edge was often only half the measured."}, "notes": ["The onsets share the error of HSE06's gap. In our tests on 150 semiconductors to which it gave 1 to 4 eV, HSE06 missed the measured gap by 0.3 eV on average, and was up to about 1 eV too narrow in ionic ones.", "Coordinates of k are in the reciprocal axes of the conventional cell.", "The remaining notes are on the crystal's structure and ground state.", "The gap in r²SCAN+rVV10 is typically 20 to 30% too narrow, by our tests."], "caution": "Some of these results are doubtful; see the notes after them.", "structure": {"cell": {"a": 5.825, "b": 12.484, "c": 9.534}, "sites": [["Ba", "2a", 0, 0, 0], ["Ba", "4d", 0, 0.2605, 0.2917], ["Th", "2b", 0, 0.5, 0.9072], ["Se", "2a", 0, 0, 0.3493], ["Se", "4c", 0.2955, 0, 0.699], ["Se", "4d", 0, 0.2664, 0.9479], ["Se", "4d", 0, 0.4046, 0.6113]], "relaxed_in": "r²SCAN+rVV10", "starting_structure": "a calculated one from the Materials Project"}, "values": {"refractive_index_at_long_wavelengths": 2.44, "electronic_permittivity": 5.96, "refractive_index_at_589_nm": 2.68, "refractive_index_at_589_nm_by_polarisation": {"along a": 2.72, "along b": 2.64, "along c": 2.7}, "birefringence_at_long_wavelengths": 0.11, "birefringence_at_589_nm": 0.08, "abbe_number": null, "onset_of_direct_absorption_at_1_per_μm_eV": 2.15, "onset_above_band_gap_eV": 0.38, "onset_of_direct_absorption_at_10_per_μm_eV": 2.98, "direct_absorption_at_589_nm_per_μm": 0.31, "efficiency_of_an_ideal_solar_cell_0.5_μm_thick_by_direct_absorption_percent": 14.8}, "ground_state": {"method": "r²SCAN+rVV10", "program": "dft", "energy_above_hull_meV_per_atom": 0, "magnetic_order": "none"}, "notes_on_the_results": {"notes": ["Every transition is moved up by 0.59 eV, which makes the least direct gap 1.78 eV, as in HSE06. That is also its band gap, to within 0.02 eV.", "The transition across r²SCAN+rVV10's least direct gap, at a point near k = (0.5, 0, 0), is forbidden or nearly so: its Kane energy 2|p|²/m is under 0.01 eV. The first transition at that point whose mean Kane energy is 1 eV or more lies 2.48 eV higher.", "Direct absorption that is under 1 per μm, but can still matter in a thick piece, begins at the least direct gap of 1.78 eV.", "Some polarisation reaches 1 per μm at 2.12 eV, and at 2.78 eV all of them do, a spread of 0.65 eV. By axis, it is first reached at 2.30 eV along a, 2.78 eV along b and 2.12 eV along c.", "Up to 9 eV, the mean ε₂, smoothed, has peaks of 1.7 at 3.0 eV, 7.7 at 4.3 eV and 11 at 6.7 eV.", "Light of 589 nm lies above the direct gap, so the index there is the real part of a complex one, which we haven't tested and which can change fast with the wavelength. The mean index rises by 0.1633 from 656 to 486 nm, for an Abbe number of 10.3, which doesn't count, since the crystal absorbs at or near those wavelengths.", "Sunlight (AM1.5G) offers 20.6 mA/cm² above the band gap of 1.76 eV, of which a film 500 nm thick on a mirror, with no reflection at its front, absorbs 11.1. With only the radiative loss of a perfect absorber with that gap, a film's efficiency would be 14.8%."]}, "run_times": {"this_property": ["HSE06 single point with band energies (11 atoms, 45 k-points, bands at 8 k-points): 56 s on 16 vCPUs (AMD EPYC).", "r²SCAN+rVV10 single point with independent-particle optics, 2 runs (11 atoms, 45 k-points): 55 s (1 k-point for the optics, 46 empty bands) and 12 min (88 empty bands) on 4 vCPUs (AMD EPYC).", "Together these used 67 vCPU-minutes."]}}